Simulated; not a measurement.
{"formula": "Cs2SnS3", "space_group": "C2/m", "property": "orbital make-up of the electronic states", "method": {"name": "r²SCAN+rVV10, with Löwdin's projections of the states", "program": "our DFT code", "known_error": "In our tests on 61 crystals, our DFT code and VASP agreed within 0.05 eV on a centre and 1 point on a share nine times in ten, but another choice of orbitals often changes a share by 10 to 60% of itself, and typically moves a centre by 0.1 eV, or by 0.3 for an early metal's d and 0.7 for a metal's p."}, "notes": ["Our DFT code projects the states on free atoms' orbitals, made orthogonal by Löwdin's method, and our own script averages over energy, so counts and shares are approximate.", "A shell's centre is the mean energy of the middle 80% of its filled states, over all its element's atoms, and its marks are the means around their 10% and 90% points. Its count includes its share of the bonds, so a formally empty shell has one too.", "Energies are from the valence-band top, and states are counted down to −17 eV. A shell may have gaps between its marks, so its centre is a mean and needn't be a level. Weight in a distant band can pull a mark far out, and the centre too.", "The shares of the highest filled and the lowest empty state are means over any states that are degenerate with them. Those within 0.3 eV can differ, since a flatter band nearby can outweigh that state.", "The rest of the states lies in shells that aren't named, such as most elements' outer s, or in no orbital, as between the atoms. At the lowest empty state it is so large that the named shells are a poor description. Most metals' empty p shells aren't projected on, so their neighbours' counts and shares take in part of that weight.", "The empty d shell of Cs isn't projected on, so the other atoms' shares take in part of that weight.", "These states are calculated without spin–orbit coupling, which would split Cs 5p and Sn 5p.", "The remaining notes are on the crystal's structure and ground state.", "The gap in r²SCAN+rVV10 is typically 20 to 30% too narrow, by our tests."], "values": {"filled_shells": {"Cs 5p": {"electrons_per_atom": 6.0, "centre_eV": -7.26, "lower_mark_eV": -7.5, "upper_mark_eV": -7.0}, "Sn 5s": {"electrons_per_atom": 1.2, "centre_eV": -7.7, "lower_mark_eV": -13.0, "upper_mark_eV": -5.3}, "Sn 5p": {"electrons_per_atom": 2.0, "centre_eV": null, "lower_mark_eV": null, "upper_mark_eV": -1.8}, "S 3p": {"electrons_per_atom": 4.9, "centre_eV": -1.12, "lower_mark_eV": -3.9, "upper_mark_eV": -0.2}}, "shares_within_0.3_eV_of_the_valence_band_top_percent": {"S 3p": 96, "the rest": 4}, "shares_within_0.3_eV_of_the_conduction_band_bottom_percent": {"S 3p": 42, "Sn 5s": 31, "Sn 5p": 4, "the rest": 22}, "shares_of_the_highest_filled_state_percent": {"S 3p": 97, "the rest": 3}, "shares_of_the_lowest_empty_state_percent": {"S 3p": 30, "Sn 5s": 18, "the rest": 52}}, "structure": {"cell": {"a": 14.172, "b": 7.244, "c": 10.157, "beta": 124.76}, "sites": [["Cs", "4i", 0.0808, 0, 0.3609], ["Cs", "4i", 0.307, 0, 0.1848], ["Sn", "4i", 0.3787, 0, 0.811], ["S", "4g", 0, 0.25, 0], ["S", "4i", 0.1995, 0, 0.7726], ["S", "4i", 0.3862, 0, 0.5869]], "relaxed_in": "r²SCAN+rVV10", "starting_structure": "a calculated one, made by putting other elements into a structure from the Materials Project or the Crystallography Open Database and relaxing it with the learned potential PET-OMat"}, "ground_state": {"method": "r²SCAN+rVV10", "program": "our DFT code", "energy_above_hull_meV_per_atom": 0, "magnetic_order": "none"}, "notes_on_the_results": {"notes": ["Part of Sn 5p lies far down, among the s bands, which pull its lower mark down to −11.6 eV, and can pull its centre too, which comes out at −5.02 eV, so neither is given as a value.", "The highest energy at which Cs 5p holds most of the states is −7.06 eV, and the next band begins 1.05 eV above that."]}, "run_times": {"this_property": ["Our DFT code, r²SCAN+rVV10 single point with density of states (12 atoms, 4×4×4 k-mesh, 9×9×9 k-mesh for the density of states): 31 s on 16 vCPUs (AMD EPYC)."]}}